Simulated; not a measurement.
{"material": "TiAl(101) on VSi-ended V₃Si(001) (A15 structure)", "family": "metal films on silicides and a germanide", "design": {"metal": "TiAl(101)", "substrate": "V3Si(001):VSi"}, "interface": "TiAl(101) on VSi-ended V₃Si(001) (A15 structure)", "metal_structure": "L1₀", "model": "A clean film on a clean face, at 0 K. It is strained to a common cell with at least six of its atoms to a layer, and never to a smaller one or a multiple of that, even where the two lattices match, so it usually meets the face at many different sites. The work of adhesion is the work to part them, or twice the metal's surface energy if that is less. The contact angle follows from it by the Young–Dupré equation.", "method": "r²SCAN+rVV10 with PAW at 450 eV, in the DFT code. The learned potential PET-MAD searched for the face's reconstruction and the film's placing, and DFT relaxed the lowest that it found, with the ceramic's lower half held and the film's outer layers rigid. There is no dipole correction. Each material's crystal and surface energy, and an insulator's band edges, were calculated once beforehand, and aren't among this design's timed runs.", "check_against_measurements": {"summary": "No measurement of wetting was found for these crystals, so the values are unchecked. On insulating oxides and halides, the same method's changes were 0.73 J/m² off, against 0.84 for predicting none.", "properties": {}}, "warnings": ["This face's ending names its highest atoms, or an ionic crystal's highest cation, which needn't make up its whole outer plane.", "The film is perfectly ordered, and none of its elements is let gather at a face. Its contact angle is only formal."], "caution": "Some of these results are doubtful; see the notes after them.", "work_of_adhesion_J_per_m2": 4.09, "work_to_part_J_per_m2": 4.12, "work_to_part_before_sides_relax_J_per_m2": 4.55, "work_to_part_by_PET_MAD_J_per_m2": 3.7, "given_back_as_sides_relax_J_per_m2": {"film": 0.29, "ceramic": 0.14}, "contact_angle_degrees": 0, "metal_surface_energy_J_per_m2": 2.05, "ceramic_surface_energy_mean_of_both_faces_J_per_m2": 2.97, "first_layer_above_highest_ceramic_atom_angstrom": 2.17, "first_layer_to_nearest_ceramic_atom": {"Al–V": {"least_angstrom": 2.58, "mean_angstrom": 2.6, "film_atoms": 5, "film_atoms_near_the_least": 5, "near_means_within_angstrom": 0.35}, "Al–Si": {"least_angstrom": 2.92, "mean_angstrom": 3.25, "film_atoms": 5, "film_atoms_near_the_least": 3, "near_means_within_angstrom": 0.35}, "Ti–V": {"least_angstrom": 2.71, "mean_angstrom": 2.77, "film_atoms": 5, "film_atoms_near_the_least": 5, "near_means_within_angstrom": 0.35}, "Ti–Si": {"least_angstrom": 2.55, "mean_angstrom": 2.66, "film_atoms": 5, "film_atoms_near_the_least": 5, "near_means_within_angstrom": 0.35}}, "in_the_top_angstrom_of_a_cell_of_the_bare_face": "1 Si and 3 V", "area_angstrom2": 65.4, "film_principal_strains": [-0.0018, -0.0536], "angle_as_laid_between_film_shortest_in_plane_bond_and_face_shortest_repeat_degrees": 0.0, "k_mesh": [5, 2, 1], "crystals": ["V₃Si is indexed in Pm-3n, with a = 4.668 Å, as DFT relaxed it. It started from the Crystallography Open Database's entry 2300555, which PET-MAD relaxed first.", "TiAl is indexed in P4/mmm, with a = 2.806 Å, c = 4.057 Å, as DFT relaxed it. It started from the Materials Project's entry mp-1953, which PET-MAD relaxed first."], "structure_relaxed_by_PET_MAD": {"cell_angstrom": [[4.668, 0.0, 0.0], [0.0, 14.005, 0.0], [0.0, 0.0, 28.276]], "elements": ["V", "V", "V", "V", "V", "V", "Si", "Si", "Si", "V", "V", "V", "V", "V", "V", "V", "V", "V", "Si", "Si", "Si", "V", "V", "V", "V", "V", "V", "V", "V", "V", "Si", "Si", "Si", "V", "V", "V", "V", "V", "V", "V", "V", "V", "Si", "Si", "Si", "V", "V", "V", "Ti", "Ti", "Ti", "Ti", "Ti", "Al", "Al", "Al", "Al", "Al", "Ti", "Ti", "Ti", "Ti", "Ti", "Al", "Al", "Al", "Al", "Al", "Ti", "Ti", "Ti", "Ti", "Ti", "Al", "Al", "Al", "Al", "Al", "Ti", "Ti", "Ti", "Ti", "Ti", "Al", "Al", "Al", "Al", "Al"], "positions_angstrom": [[2.387, 10.553, 13.403], [2.366, 1.064, 13.564], [2.287, 5.878, 13.621], [2.384, 12.787, 13.405], [2.289, 3.464, 13.619], [2.366, 8.274, 13.565], [4.708, -0.152, 13.476], [4.632, 4.669, 13.556], [4.711, 9.492, 13.478], [4.664, 11.672, 12.367], [4.651, 2.284, 12.671], [4.653, 7.055, 12.672], [1.181, 0.003, 11.226], [1.159, 4.669, 11.316], [1.181, 9.333, 11.227], [3.499, 0.012, 11.23], [3.49, 4.668, 11.273], [3.5, 9.323, 11.23], [2.336, 11.671, 11.164], [2.331, 2.334, 11.312], [2.332, 7.002, 11.312], [0.005, 11.671, 10.062], [0.001, 2.339, 10.161], [0.001, 7.0, 10.161], [2.334, 10.504, 8.934], [2.334, 1.167, 8.934], [2.334, 5.836, 8.934], [2.334, 12.838, 8.934], [2.334, 3.501, 8.934], [2.334, 8.17, 8.934], [0.0, 0.0, 8.934], [0.0, 4.668, 8.934], [0.0, 9.337, 8.934], [4.668, 11.671, 7.685], [4.668, 2.334, 7.685], [4.668, 7.002, 7.685], [1.12, 0.0, 6.643], [1.12, 4.669, 6.643], [1.12, 9.337, 6.643], [3.548, 14.005, 6.643], [3.548, 4.668, 6.643], [3.548, 9.336, 6.643], [2.334, 11.671, 6.595], [2.334, 2.334, 6.595], [2.334, 7.002, 6.595], [0.0, 11.671, 5.5], [0.0, 2.334, 5.5], [0.0, 7.002, 5.5], [8.597, 14.555, 15.798], [8.6, 17.294, 15.723], [8.598, 20.051, 15.724], [8.595, 22.79, 15.798], [8.796, 25.679, 15.253], [6.327, 13.139, 15.86], [6.264, 15.953, 15.877], [6.253, 18.674, 15.918], [6.262, 21.395, 15.878], [6.325, 24.209, 15.858], [5.532, 14.474, 18.146], [5.5, 17.274, 18.162], [5.499, 20.071, 18.163], [5.531, 22.871, 18.146], [5.494, 25.675, 18.086], [7.858, 13.054, 18.08], [7.853, 15.886, 18.13], [7.844, 18.674, 18.128], [7.852, 21.463, 18.13], [7.858, 24.292, 18.078], [7.108, 14.472, 20.468], [7.108, 17.273, 20.468], [7.108, 20.074, 20.468], [7.108, 22.875, 20.468], [7.108, 25.676, 20.468], [9.442, 13.071, 20.468], [9.442, 15.872, 20.468], [9.442, 18.673, 20.468], [9.442, 21.474, 20.468], [9.442, 24.276, 20.468], [8.619, 14.472, 22.776], [8.619, 17.273, 22.776], [8.619, 20.074, 22.776], [8.619, 22.875, 22.776], [8.619, 25.676, 22.776], [6.285, 13.071, 22.776], [6.285, 15.872, 22.776], [6.285, 18.673, 22.776], [6.285, 21.474, 22.776], [6.285, 24.276, 22.776]]}, "structure_relaxed_by_DFT": {"cell_angstrom": [[4.668, 0.0, 0.0], [0.0, 14.005, 0.0], [0.0, 0.0, 28.276]], "elements": ["V", "V", "V", "V", "V", "V", "Si", "Si", "Si", "V", "V", "V", "V", "V", "V", "V", "V", "V", "Si", "Si", "Si", "V", "V", "V", "V", "V", "V", "V", "V", "V", "Si", "Si", "Si", "V", "V", "V", "V", "V", "V", "V", "V", "V", "Si", "Si", "Si", "V", "V", "V", "Ti", "Ti", "Ti", "Ti", "Ti", "Al", "Al", "Al", "Al", "Al", "Ti", "Ti", "Ti", "Ti", "Ti", "Al", "Al", "Al", "Al", "Al", "Ti", "Ti", "Ti", "Ti", "Ti", "Al", "Al", "Al", "Al", "Al", "Ti", "Ti", "Ti", "Ti", "Ti", "Al", "Al", "Al", "Al", "Al"], "positions_angstrom": [[2.357, 10.566, 13.409], [2.363, 1.077, 13.57], [2.277, 5.875, 13.593], [2.355, 12.774, 13.41], [2.277, 3.461, 13.593], [2.363, 8.26, 13.571], [4.673, -0.135, 13.446], [4.625, 4.668, 13.515], [4.674, 9.471, 13.445], [4.661, 11.671, 12.378], [4.636, 2.293, 12.647], [4.636, 7.043, 12.646], [1.163, -0.006, 11.23], [1.153, 4.668, 11.309], [1.163, 9.343, 11.23], [3.482, 0.004, 11.222], [3.466, 4.668, 11.267], [3.482, 9.332, 11.221], [2.325, 11.671, 11.158], [2.321, 2.326, 11.285], [2.321, 7.01, 11.284], [-0.013, 11.671, 10.059], [-0.011, 2.331, 10.141], [-0.011, 7.006, 10.141], [2.334, 10.504, 8.934], [2.334, 1.167, 8.934], [2.334, 5.836, 8.934], [2.334, 12.838, 8.934], [2.334, 3.501, 8.934], [2.334, 8.17, 8.934], [0.0, 0.0, 8.934], [0.0, 4.668, 8.934], [0.0, 9.337, 8.934], [4.668, 11.671, 7.685], [4.668, 2.334, 7.685], [4.668, 7.002, 7.685], [1.12, 0.0, 6.643], [1.12, 4.669, 6.643], [1.12, 9.337, 6.643], [3.548, 14.005, 6.643], [3.548, 4.668, 6.643], [3.548, 9.336, 6.643], [2.334, 11.671, 6.595], [2.334, 2.334, 6.595], [2.334, 7.002, 6.595], [0.0, 11.671, 5.5], [0.0, 2.334, 5.5], [0.0, 7.002, 5.5], [8.642, 14.529, 15.809], [8.657, 17.281, 15.69], [8.657, 20.066, 15.691], [8.642, 22.818, 15.809], [8.837, 25.676, 15.218], [6.361, 13.126, 15.876], [6.317, 15.945, 15.901], [6.303, 18.674, 15.91], [6.317, 21.402, 15.901], [6.362, 24.221, 15.875], [5.574, 14.472, 18.141], [5.538, 17.281, 18.151], [5.539, 20.066, 18.151], [5.574, 22.875, 18.14], [5.502, 25.676, 18.088], [7.882, 13.054, 18.073], [7.893, 15.889, 18.116], [7.884, 18.674, 18.091], [7.893, 21.458, 18.116], [7.882, 24.293, 18.073], [7.153, 14.472, 20.447], [7.153, 17.273, 20.447], [7.153, 20.074, 20.447], [7.153, 22.875, 20.447], [7.153, 25.676, 20.447], [9.487, 13.072, 20.447], [9.487, 15.872, 20.447], [9.487, 18.674, 20.447], [9.487, 21.475, 20.447], [9.487, 24.276, 20.447], [8.664, 14.472, 22.755], [8.664, 17.273, 22.755], [8.664, 20.074, 22.755], [8.664, 22.875, 22.755], [8.664, 25.676, 22.755], [6.329, 13.072, 22.755], [6.329, 15.872, 22.755], [6.329, 18.674, 22.755], [6.329, 21.475, 22.755], [6.329, 24.276, 22.755]]}, "work_of_adhesion_is_capped": "The calculated work to part is larger than the metal's own work of cohesion, so the work of adhesion is the latter. The work to part is the interface's, and a margin of under about 0.1 J/m² doesn't settle which would break first.", "notes_on_the_results": {"known_limit": "The work to part is the strained film's, while the metal's surface energy is the unstrained one. The contact angle, the cap on the work of adhesion and any interface energy therefore mix the two, and may be biased where the strain changes the film's area by over 5%, as it does in this cell. The size of that bias wasn't calculated. "}, "run_times": ["search of a film's placings with PET-MAD (88 atoms): 98 s on 16 vCPUs (AMD EPYC).", "r²SCAN+rVV10 relaxation of a slab, 5 runs (40 to 88 atoms): 37 to 241 s each on 16 vCPUs (AMD EPYC, Intel Xeon)."]}